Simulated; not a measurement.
{"formula": "Sr2AlNbO6", "space_group": "Fm-3m", "property": "point defect", "of": {"defect": "Si on Al's site"}, "method": {"name": "r²SCAN supercell at one k-point, searched from several starting structures in PBEsol, corrected for its size, and set against HSE06's band edges", "program": "VASP 6.6.1, with our DFT code for the band edges and the permittivity, and pydefect 0.10.1 for the correction"}, "notes": ["Charges from +1 to −1 were calculated, in a supercell of 60 atoms whose images lie 9.5 Å apart. There, at one mean-value k-point, away from Γ, VASP relaxed nine defect structures with PBEsol, and then, with r²SCAN, the best at each charge that the defect held. A relaxation stops, often at its first step in the second functional, once it is predicted to gain under 4 meV more in the first or 8 meV in the second, and that gain is counted. One that runs out of steps may have up to 50 meV left. The size correction (after Kumagai and Oba) uses a static permittivity of 26.", "Only the nearest neighbours are listed, so longer bonds may be left out. In such a compound of Nb, HSE06's gap may be too wide as well as too narrow, and the levels' depths err with it. The edges' error also passes into the formation energies of charged states, and of those with a shallow or localised carrier.", "The remaining notes are on the crystal's structure and ground state.", "In a wide-gap oxide of Ti, V, Nb, Ta, Mo or W, the gap in r²SCAN is typically 0 to 15% below the measured edge of absorption, by our tests."], "caution": "Some of these results are doubtful; see the notes after them.", "values": {"host_band_gap_eV": 4.51, "stable_charges": [1, 0], "further_charges_may_be_stable": true, "transition_levels": [{"charges": "+1/0", "above_valence_band_eV": 3.94, "below_conduction_band_eV": 0.57, "kind": "electron localised at the defect"}], "formation_energy_with_fermi_level_at_valence_band_top_eV": {"+1": -2.72, "0": 1.22}, "formation_energy_with_fermi_level_in_mid_gap_eV": -0.46, "growth_for_these_energies": {"favours_the_defect": "most", "chemical_potentials_from_elements_at_0_K_eV": {"Si": -1.35, "Al": -2.4}, "in_equilibrium_with": ["solid Sr₅Nb₅O₁₇ from the Materials Project", "solid SrNb₂O₄ from the Materials Project", "solid Sr₂SiO₄ from the Materials Project", "solid SrSiO₃ from the Materials Project"]}, "unpaired_electrons": {"+1": 0, "0": 1}, "capture_of_a_carrier": {"charge_before": 0, "captures": "hole", "zero_phonon_line_eV": 3.94, "relaxation_energy_eV": 0.82, "mean_phonon_energy_meV": 85, "huang_rhys_factor": 9.6, "classical_barrier_to_nonradiative_capture_eV": 2.97, "emission_peak_if_radiative_eV": 3.12, "emission_width_at_300_K_eV": 0.65}}, "structure": {"cell": {"a": 7.788}, "sites": [["Sr", "8c", 0.25, 0.25, 0.25], ["Al", "4a", 0, 0, 0], ["Nb", "4b", 0.5, 0.5, 0.5], ["O", "24e", 0.2455, 0, 0]], "relaxed_in": "r²SCAN", "starting_structure": "a calculated one from the Materials Cloud three-dimensional crystals database, as copied in the data set Massive Atomic Diversity"}, "ground_state": {"method": "r²SCAN", "program": "our DFT code", "energy_above_hull_meV_per_atom": 0, "magnetic_order": "none"}, "notes_on_the_results": {"notes": ["Aligned by the mean electrostatic potential, HSE06's valence-band top lies 0.76 eV below r²SCAN's, and its conduction-band bottom 0.31 eV above r²SCAN's, whose gap is 3.44 eV with the supercell's settings. Unless it is said below, a deep level stays put while those edges move, so its depth changes by that edge's shift.", "At the level (+1/0) the electron is localised on a single Nb (one with 6 O neighbours). Its energy is taken from the orbital that it fills, in the distorted cell with that orbital empty, since r²SCAN would spread it out, and moves with the conduction-band bottom from r²SCAN to HSE06. It isn't known whether the defect can turn negative, since no starting structure put a second electron into the first one's distortion.", "At a charge of +1, it has 6 O at 1.82 Å, where Al had 6 O at 1.91 Å. At a charge of 0 the defect has the localised electron. 74% of its orbital is on one Nb. The Nb's 6 bonds to O, of 1.98 to 2.07 Å, lengthen by between 0.01 and 0.07 Å.", "At a charge of 0 the defect can capture a hole from the valence-band top, which frees 3.94 eV. The atoms then move, by 1.5 amu^½ Å in mass-weighted distance, and give 0.82 eV to phonons, so the emission peaks at 3.12 eV. Of that relaxation, 0.35 eV is the correction for the cell's size, mostly for the ions' polarisation beyond it. The motion and its forces are only those within the cell. By the forces that set off that motion, the phonons' mean energy is 85 meV, and so the Huang–Rhys factor is 9.6. That makes the band 0.62 eV wide at half its height in the cold, and 0.65 eV at 300 K. The two states' parabolas cross 3.0 eV up, which is the classical barrier to capture without light. Any error in HSE06's gap passes into these energies. Stiff modes rule the phonons' mean energy, so the Huang–Rhys factor is a lower bound. The hole is taken from its band's edge, though by this method it first traps itself in this crystal, by perhaps 0.22 eV, which would lower the zero-phonon line by as much. In our tests in GaN, this method's emission peaks were 0.15 to 0.9 eV too low.", "At a charge of −1 the extra electrons spread widely from each of the search's usual starting structures that settled in PBEsol, whose conduction band lies too low. So three distorted starting structures were relaxed again at a k-point where that band lies 0.05 eV higher. None gave a settled structure with those electrons localised in the gap. A DX centre isn't ruled out.", "By this method an electron also traps itself in the perfect crystal, by 0.37 eV, so no more than the rest of its depth binds it to the defect.", "O₂ is taken as no richer than at 1000 K and 1 bar, and all else is at 0 K. With the Fermi level less than 2.72 eV above the valence-band top its energy is below zero, so it would form until it had pushed the Fermi level back."], "on_the_method": {"known_error": "Twenty donors' levels were 0.15 eV from measured ones on average, but the seven deeper than 0.1 eV were 0.4 off and the worst 1.4; formation energies were 0.5 eV off for Schottky and Frenkel pairs, nearly all in halides, and a like calculation of neutral oxygen vacancies was 0.8 eV off."}}, "run_times": {"this_property": ["Our DFT code, r²SCAN single point (10 atoms, 4×4×4 k-mesh): 4 s on 4 vCPUs (Intel Xeon 6975P-C).", "Our DFT code, HSE06 single point (10 atoms, 4×4×4 k-mesh): 8 s on 16 vCPUs (Intel Xeon).", "Our DFT code, r²SCAN single point with band energies (10 atoms, 6×6×6 k-mesh, bands at 4 k-points): 6 s on 4 vCPUs (Intel Xeon 6975P-C).", "Our DFT code, r²SCAN DFPT Γ-point phonons, permittivity and Born charges with their ground state (10 atoms, 4×4×4 k-mesh, further k-points of its own for the field's response): 24 s on 4 vCPUs (AMD EPYC).", "pydefect, finite-size charge corrections, 11 runs: 1 to 3 s each on 4 vCPUs (AMD EPYC), summing to 24 s.", "Its runs, timed or not, include those on the perfect crystal, and any on an element, but not those behind its hull of competing phases."]}}